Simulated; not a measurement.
{"formula": "YCuOSe", "space_group": "P4/nmm", "property": "point defect", "of": {"defect": "V on Cu's site"}, "method": {"name": "r²SCAN supercell at one k-point, searched from several starting structures in PBEsol, relaxed in VASP, given its energies by single points in our DFT code, corrected for its size, and set against HSE06's band edges", "program": "VASP 6.6.1 for the supercells' structures, with our DFT code for their energies, our DFT code for the band edges and the permittivity, and pydefect 0.10.1 for the correction", "known_error": "Twenty-nine levels of Ti to Cu, nearly all in tetrahedral semiconductors, were 0.2 eV from measured ones on average, but both in gaps of over 3.5 eV were 0.8 too high; formation energies were 0.5 eV off for Schottky and Frenkel pairs, nearly all in halides, and a like calculation of neutral oxygen vacancies was 0.8 eV off. All those tests but the oxygen vacancies' had VASP's energies for the supercells, and not our DFT code's. The cells weren't relaxed again in our DFT code, which would usually change the energies only slightly. A capture's relaxation and emission peak are more sensitive to that."}, "notes": ["Charges from +4 to −2 were calculated, in a supercell of 64 atoms whose images lie 11.0 Å apart. There, at one mean-value k-point, away from Γ, VASP relaxed 43 defect structures with PBEsol, and then, with r²SCAN, the best at each charge that the defect held. A relaxation stops, often at its first step in the second functional, once it is predicted to gain under 4 meV more in the first or 8 meV in the second, and that gain is counted. One that runs out of steps may have up to 50 meV left. The size correction (after Kumagai and Oba) uses a static permittivity of 14 to 21 by axis.", "O₂ is taken as no richer than at 1000 K and 1 bar, and all else is at 0 K.", "The remaining notes are on the crystal's structure and ground state.", "r²SCAN puts Cu's and Ag's filled d levels too high, so such a compound's gap is typically 0.6 to 1.1 eV too narrow, and can close."], "caution": "Some of these results are doubtful; see the notes after them.", "values": {"host_band_gap_eV": 2.43, "stable_charges": [2, 1, 0, -1, -2], "transition_levels": [{"charges": "+2/+1", "above_valence_band_eV": 0.73, "below_conduction_band_eV": 1.7}, {"charges": "+1/0", "above_valence_band_eV": 1.45, "below_conduction_band_eV": 0.98}, {"charges": "0/-1", "above_valence_band_eV": 1.88, "below_conduction_band_eV": 0.55}, {"charges": "-1/-2", "above_valence_band_eV": 2.34, "below_conduction_band_eV": 0.09}], "formation_energy_with_fermi_level_at_valence_band_top_eV": {"+4": 1.46, "+2": 1.18, "+1": 1.91, "0": 3.35, "-1": 5.23, "-2": 7.57}, "formation_energy_with_fermi_level_in_mid_gap_eV": 3.12, "growth_for_these_energies": {"favours_the_defect": "most", "chemical_potentials_from_elements_at_0_K_eV": {"V": -2.69, "Cu": 0.0}, "in_equilibrium_with": ["the phases into which the crystal would decompose, in its place", "elemental Cu", "solid Cu₃Se₂ from the Materials Project", "solid Cu₃VSe₄ from the Materials Project"]}, "unpaired_electrons": {"+2": 2, "+1": 3, "0": 4, "-1": 5, "-2": 4}, "capture_of_a_carrier": {"charge_before": 0, "captures": "hole", "zero_phonon_line_eV": 1.45, "relaxation_energy_eV": 0.56, "mean_phonon_energy_meV": 16, "huang_rhys_factor": 35.7, "classical_barrier_to_nonradiative_capture_eV": 0.35, "emission_peak_if_radiative_eV": 0.88, "emission_width_at_300_K_eV": 0.41}}, "structure": {"origin_choice": 2, "cell": {"a": 3.872, "c": 8.737}, "sites": [["Y", "2c", 0.25, 0.25, 0.3723], ["Cu", "2a", 0.75, 0.25, 0], ["O", "2b", 0.75, 0.25, 0.5], ["Se", "2c", 0.25, 0.25, 0.8185]], "relaxed_in": "r²SCAN", "starting_structure": "a calculated one from the Materials Cloud three-dimensional crystals database, as copied in the data set Massive Atomic Diversity"}, "ground_state": {"method": "r²SCAN", "program": "our DFT code", "energy_above_hull_meV_per_atom": 13, "magnetic_order": "none"}, "notes_on_the_results": {"notes": ["Aligned by the mean electrostatic potential, HSE06's valence-band top lies 0.61 eV below r²SCAN's, and its conduction-band bottom 0.06 eV above r²SCAN's, whose gap is 1.77 eV with the supercell's settings. Unless it is said below, a deep level stays put while those edges move, so its depth changes by that edge's shift.", "The formation energies and levels are from single points in our DFT code with r²SCAN, at the same k-point, on the structures that VASP relaxed: the perfect cell's and the defect's at charges of +4, +3, +2, +1, 0, −1 and −2, and also as the trapped electron distorts it. The elements' energies are our DFT code's too, as the chemical potentials are. The structures, the spins, the orbitals that decide which states count and the relaxation that follows a capture are VASP's. So are r²SCAN's own gap and band edges above.", "At a charge of +2, with two unpaired electrons and 92% of the atoms' spin on one V, it has 4 Se at 2.43 Å and 4 Cu at 2.84 Å, where Cu had 4 Se at 2.50 Å and 4 Cu at 2.74 Å. At a charge of +1, with three unpaired electrons and 92% of the atoms' spin on one V, it has 4 Se at 2.49 to 2.55 Å and 4 Cu at 2.81 to 2.90 Å, where Cu had 4 Se at 2.50 Å and 4 Cu at 2.74 Å. At a charge of 0, with four unpaired electrons and 83% of the atoms' spin on one V, it has 4 Se at 2.54 to 2.70 Å and 5 Cu at 2.79 to 2.98 Å, where Cu had 4 Se at 2.50 Å and 4 Cu at 2.74 Å, and lies 0.3 Å off the site, and one Cu atom has moved 0.9 Å towards the defect's site. At a charge of −1, with five unpaired electrons and 76% of the atoms' spin on one V, it has 4 Se at 2.56 to 2.73 Å and 5 Cu at 2.76 to 2.94 Å, where Cu had 4 Se at 2.50 Å and 4 Cu at 2.74 Å, and lies 0.3 Å off the site, and one Cu atom has moved 1.0 Å towards the defect's site. At a charge of −2, with four unpaired electrons and 84% of the atoms' spin on one V, it has 4 Se at 2.56 to 2.73 Å and 5 Cu at 2.58 to 2.97 Å, where Cu had 4 Se at 2.50 Å and 4 Cu at 2.74 Å, and lies 0.3 Å off the site, and one Cu atom has moved 1.2 Å towards the defect's site.", "These energies put the crystal 13 meV per atom above its competing phases of other formulas, which is within the functional's error, so it is taken as level with them, which narrows the chemical potentials' range or fixes them.", "At a charge of 0 the defect can capture a hole from the valence-band top, which frees 1.45 eV. The atoms then move, by 9.8 amu^½ Å in mass-weighted distance, and give 0.56 eV to phonons, so the emission peaks at 0.88 eV. Of that relaxation, 0.17 eV is the correction for the cell's size, mostly for the ions' polarisation beyond it. The motion and its forces are only those within the cell. By the forces that set off that motion, the phonons' mean energy is 16 meV, and so the Huang–Rhys factor is 36. That makes the band 0.22 eV wide at half its height in the cold, and 0.41 eV at 300 K. The two states' parabolas cross 0.35 eV up, which is the classical barrier to capture without light. Any error in HSE06's gap passes into these energies. Stiff modes rule the phonons' mean energy, so the Huang–Rhys factor is a lower bound. This isn't the light of a transition within V's own d or f shells, which wasn't calculated. In our tests in GaN, this method's emission peaks were 0.15 to 0.9 eV too low.", "Where V has a partly filled d or f shell, its levels are less sure, since r²SCAN misplaces such a shell. That near the conduction-band bottom, and at so high a charge, (−1/−2) may not lie in the gap at all, given the error of the correction for the cell's size.", "With the Fermi level at the valence-band top, the formation energy is 1.38 eV at a charge of +3. By these runs that charge is never stable, and in a larger cell the defect may not keep it.", "The size correction reaches 1.6 eV, so the energy at a charge of +4 is less sure. Only the nearest neighbours are listed, so longer bonds may be left out. HSE06 often makes so wide a gap too narrow, by a few tenths of an eV or, in the widest, by over 2 eV, so levels may lie further from one edge or both than is given, and one just inside the true gap may be missed. The edges' error also passes into the formation energies of charged states, and of those with a shallow or localised carrier."]}, "run_times": {"this_property": ["Our DFT code, r²SCAN single point (8 atoms, 72 k-points): 7 s on 4 vCPUs (AMD EPYC).", "Our DFT code, HSE06 single point with band energies (8 atoms, 72 k-points, bands at 1 k-point): 24 s on 16 vCPUs (AMD EPYC).", "Our DFT code, r²SCAN single point with band energies (8 atoms, 128 k-points, bands at 4 k-points): 8 s on 4 vCPUs (AMD EPYC).", "Our DFT code, r²SCAN DFPT Γ-point phonons, permittivity and Born charges with their ground state (8 atoms, 100 k-points, further k-points of its own for the field's response): 24 s on 16 vCPUs (AMD EPYC).", "pydefect, finite-size charge corrections, 49 runs: 2 to 4 s each on 4 vCPUs (AMD EPYC), summing to 2.0 min.", "Our DFT code, r²SCAN single point, 9 runs (64 atoms, 1 k-point): from 54 s (charged cell) to 6.4 min (spin-polarised, charged cell) on 4 vCPUs (Intel Xeon), summing to 26 min.", "Our DFT code, r²SCAN single point with band energies (8 atoms, 128 k-points, bands at 18 k-points): 15 s on 4 vCPUs (Intel Xeon).", "Its runs, timed or not, include those on the perfect crystal, and any on an element, but not those behind its hull of competing phases."]}}